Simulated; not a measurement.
{"formula": "Mg4HfPd5", "space_group": "P4/mmm", "property": "orbital make-up of the electronic states", "method": {"name": "r²SCAN, with Löwdin's projections of the states", "program": "our DFT code", "known_error": "In our tests on 61 crystals, our DFT code and VASP agreed within 0.05 eV on a centre and 1 point on a share nine times in ten, but another choice of orbitals often changes a share by 10 to 60% of itself, and typically moves a centre by 0.1 eV, or by 0.3 for an early metal's d and 0.7 for a metal's p."}, "notes": ["Our DFT code projects the states on free atoms' orbitals, made orthogonal by Löwdin's method, and our own script averages over energy, so counts and shares are approximate.", "A shell's centre is the mean energy of the middle 80% of its filled states, over all its element's atoms, and its marks are the means around their 10% and 90% points. Its count includes its share of the bonds, so a formally empty shell has one too.", "Energies are from the Fermi level, and states are counted down to −12 eV, or −17 for Hf 5d. A shell may have gaps between its marks, so its centre is a mean and needn't be a level. Weight in a distant band can pull a mark far out, and the centre too.", "Densities of states are of both spins, and are converged to about 5%, except beside narrow peaks and in dips. Those at the Fermi level are averaged over about 0.1 eV, so beside a steep edge they take in its tail.", "These states are calculated without spin–orbit coupling, which would split Hf 5d."], "caution": "Some of these results are doubtful; see the notes after them.", "structure": {"cell": {"a": 3.194, "c": 16.013}, "sites": [["Mg", "2g", 0, 0, 0.2082], ["Mg", "2g", 0, 0, 0.4027], ["Hf", "1a", 0, 0, 0], ["Pd", "1d", 0.5, 0.5, 0.5], ["Pd", "2h", 0.5, 0.5, 0.1039], ["Pd", "2h", 0.5, 0.5, 0.3054]], "relaxed_in": "r²SCAN", "starting_structure": "a calculated one from the Alexandria database"}, "values": {"filled_shells": {"Hf 5d": {"electrons_per_atom": 2.9, "centre_eV": -3.05, "lower_mark_eV": -5.2, "upper_mark_eV": -0.4}, "Pd 4d": {"electrons_per_atom": 9.5, "centre_eV": -3.41, "lower_mark_eV": -4.7, "upper_mark_eV": -2.2}}, "states_at_the_fermi_level_per_eV_per_atom": 0.45, "mean_states_per_eV_per_atom_in_ranges_from_the_fermi_level": {"−1.5 to 0 eV": 0.33, "−0.3 to 0 eV": 0.48, "0 to 0.3 eV": 0.42, "0 to 1.5 eV": 0.45}, "shares_at_the_fermi_level_percent": {"Hf 5d": 23, "Pd 4d": 22, "the rest": 55}, "states_at_the_fermi_level_per_eV_per_atom_of_its_element": {"Hf 5d": 1.02, "Pd 4d": 0.2}}, "ground_state": {"method": "r²SCAN", "program": "our DFT code", "energy_above_hull_meV_per_atom": 15, "magnetic_order": "none"}, "notes_on_the_results": {"notes": ["Within 1.5 eV of the Fermi level the density of states, per eV and atom and averaged over about 0.1 eV, is highest (0.55) at +0.60 eV. Within 1.5 eV of the Fermi level it is lowest (0.22) at −0.95 eV.", "The rest of the states lies in shells that aren't named, such as most elements' outer s, or in no orbital, as between the atoms. At the Fermi level it is so large that the named shells are a poor description. Most metals' empty p shells aren't projected on, so their neighbours' counts and shares take in part of that weight."]}, "run_times": {"this_property": ["Our DFT code, r²SCAN single point with density of states (10 atoms, 363 k-points, 1,764-point k-mesh for the density of states): 17 s on 16 vCPUs (AMD EPYC)."]}}